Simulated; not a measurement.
{"title": "Pt dissolved in ZrC", "series": ["Guests in ZrC, between the sites", "Guests in ZrC, on the C site", "Guests in ZrC, on the Zr site", "Pt in conducting carbides, between the sites", "Pt in conducting carbides, on a metal's site", "Pt in conducting carbides, on a non-metal's site"], "method": "Plane-wave PAW DFT in our DFT code, in a neutral periodic cell of the ideal crystal, of fixed size, at 0 K, with no zero-point energy or spin–orbit coupling. The learned potentials PET-MAD-S 1.6 and PET-OMat-S 1.0 proposed starting structures, and give none of the values. r²SCAN relaxed them with quicker settings: a 2×2×2 k-mesh, a smearing of 0.2 eV, coarser grids, larger cores for a host's late metals, and plane waves that fade out around 390 eV. r²SCAN's energies are single points at those structures, on a 5×5×5 mesh (interpolated from a coarser one) with that cutoff at 570 eV and a search for lower electronic and magnetic states, and are extrapolated from a smearing of 0.1 eV to none. PBEsol, RPBE and optB86b-vdW gave single points on the coarse mesh, with spin only where r²SCAN has moments and with those structures stretched to each one's own lattice, and take r²SCAN's correction for the mesh.", "definitions": "A solution energy is that of putting one guest atom in the crystal, and is positive where that costs energy. The guest comes from face-centred cubic Pt. A removed host atom goes to a reservoir at either of two limits. Each is where the host meets that pure element (hexagonal close-packed Zr; diamond) or, if that comes first, where the other element's vacancies cost nothing. Each method has its own limits, which are named as in r²SCAN. These are outer bounds, which ignore antisites, the host's other compounds and any that the guest would form. A relaxation volume is by how much the defect would swell a free crystal, from the cell's pressure. The strain energy is roughly what that swelling would take off the solution energy, and hasn't been taken off. A route's highest saddle includes the making of any vacancy, and so is its activation energy in equilibrium, along its easiest direction. Routes and sites that aren't listed aren't compared, and may be lower.", "known_errors": "These solution energies haven't been checked against measurements. Interstitials' barriers in compounds haven't been checked against measurements. In compounds, activation energies were on average 51% off the measured ones, and 9 of 10 were too high. That misses our mark for the values. In tests, a final mesh 1.6 times as dense moved 9 solution energies by 0.03 eV on average (0.9% of their size, and 0.06 eV at most). Cells of twice the size moved 15 solution energies by 0.05 eV on average (1.4% of their size, and 0.19 eV at most). VASP in our DFT code's place moved 9 solution energies by 0.01 eV on average (0.3% of their size, and 0.03 eV at most).", "doubts": ["Some of these results are doubtful; see the notes after them."], "host": {"name": "ZrC", "structure": "rock salt", "space_group": "Fm-3m (225)", "r²SCAN lattice constants, Å": [4.712, 4.712, 4.712], "r²SCAN bulk modulus, GPa": 230, "supercell": "128 sites, at least 13.33 Å from their images", "formation energy, eV per atom": {"r²SCAN": -1.06, "PBEsol": -0.93, "RPBE": -0.92, "optB86b-vdW": -0.99}, "r²SCAN mean Bader charges, e": {"Zr": 2.0, "C": -2.0}, "r²SCAN chemical potentials, in eV from the pure elements'": {"Zr-rich (where C vacancies cost nothing)": {"Zr": -0.98, "C": -1.14}, "C-rich": {"Zr": -2.13, "C": 0.0}}}, "sites": {"on the Zr site": {"solution energy, eV": {"against pure Zr": {"r²SCAN": 5.16, "PBEsol": 5.01, "RPBE": 4.88, "optB86b-vdW": 5.02}, "Zr-rich (where C vacancies cost nothing)": {"r²SCAN": 4.18, "PBEsol": 4.11, "RPBE": 3.92, "optB86b-vdW": 4.23}, "C-rich": {"r²SCAN": 3.03, "PBEsol": 3.15, "RPBE": 3.04, "optB86b-vdW": 3.04}}, "agreement": "r²SCAN, PBEsol, RPBE and optB86b-vdW put its value against pure Zr from 4.88 to 5.16 eV, a spread of 5% of r²SCAN's value.", "in r²SCAN": {"guest's nearest atoms' distances, Å": {"C": [2.35, 2.35, 2.35, 2.35, 2.35, 2.35]}, "guest's Bader charge, e": 0.29, "guest's Bader volume, Å³": 16.7, "guest's moment, μB": 0.0, "relaxation volume, Å³": -4.7, "those distances in the perfect crystal, Å": {"C": [2.36, 2.36, 2.36, 2.36, 2.36, 2.36]}, "guest's distance from the site, Å": 0.0, "largest move of a host atom, Å": 0.02, "strain energy of the fixed cell, eV": 0.01, "atoms around the guest (x y z from it, Å)": "C -2.35 0.00 0.00; C 0.00 -2.35 0.00; C 0.00 0.00 -2.35; C 0.00 0.00 2.35; C 2.35 0.00 0.00; C 0.00 2.35 0.00; Zr -2.34 -2.34 0.00; Zr -2.34 0.00 2.34; Zr 0.00 -2.34 2.34; Zr -2.34 2.34 0.00; Zr 2.34 -2.34 0.00; Zr 0.00 -2.34 -2.34; Zr -2.34 0.00 -2.34; Zr 0.00 2.34 -2.34; Zr 2.34 0.00 -2.34; Zr 0.00 2.34 2.34; Zr 2.34 0.00 2.34; Zr 2.34 2.34 0.00"}}, "on the C site": {"solution energy, eV": {"against pure C": {"r²SCAN": 3.25, "PBEsol": 3.48, "RPBE": 3.23, "optB86b-vdW": 3.4}, "Zr-rich (where C vacancies cost nothing)": {"r²SCAN": 2.1, "PBEsol": 2.51, "RPBE": 2.36, "optB86b-vdW": 2.21}, "C-rich": {"r²SCAN": 3.25, "PBEsol": 3.48, "RPBE": 3.23, "optB86b-vdW": 3.4}}, "agreement": "r²SCAN, PBEsol, RPBE and optB86b-vdW put its value against pure C from 3.23 to 3.48 eV, a spread of 8% of r²SCAN's value.", "in r²SCAN": {"guest's nearest atoms' distances, Å": {"Zr": [2.56, 2.56, 2.56, 2.56, 2.56, 2.56]}, "guest's Bader charge, e": -1.45, "guest's Bader volume, Å³": 21.4, "guest's moment, μB": 0.0, "relaxation volume, Å³": 16.6, "those distances in the perfect crystal, Å": {"Zr": [2.36, 2.36, 2.36, 2.36, 2.36, 2.36]}, "guest's distance from the site, Å": 0.0, "largest move of a host atom, Å": 0.21, "strain energy of the fixed cell, eV": 0.12, "atoms around the guest (x y z from it, Å)": "Zr -2.56 0.00 0.00; Zr 0.00 0.00 -2.56; Zr 0.01 2.56 0.00; Zr 0.00 -2.56 0.00; Zr 0.01 0.00 2.56; Zr 2.56 0.00 0.00; C -2.36 0.00 -2.37; C -2.37 -2.37 0.00; C 0.00 -2.37 -2.37; C -2.37 2.37 0.00; C 0.00 2.37 2.37; C 2.37 2.37 0.00; C 0.00 2.37 -2.37; C -2.37 0.00 2.37; C 2.37 0.00 2.37; C 2.37 0.00 -2.37; C 0.00 -2.37 2.37; C 2.37 -2.37 0.00"}}, "added, as an interstitial": {"solution energy, eV": {"r²SCAN": 5.82, "PBEsol": 5.83, "RPBE": 5.62, "optB86b-vdW": 5.93}, "agreement": "r²SCAN, PBEsol, RPBE and optB86b-vdW put it from 5.62 to 5.93 eV, a spread of 5% of r²SCAN's value.", "in r²SCAN": {"form": "The guest is on a site of C, 0.12 Å from its centre. An atom of C (2.2 Å from the guest) lies off the sites, 1.48 Å from an atom of C.", "guest's nearest atoms' distances, Å": {"C": [2.19], "Zr": [2.57, 2.57, 2.58, 2.58, 2.62, 2.63]}, "guest's Bader charge, e": -1.26, "guest's Bader volume, Å³": 20.4, "guest's moment, μB": 0.0, "relaxation volume, Å³": 23.6, "atoms around the guest (x y z from it, Å)": "C 1.06 1.59 1.06; Zr 0.03 -0.20 2.56; Zr 2.56 -0.20 0.03; Zr -2.58 -0.13 -0.04; Zr -0.04 -0.13 -2.58; Zr -0.28 2.59 -0.28; Zr -0.02 -2.63 -0.02; C 0.17 2.17 2.10; C 2.10 2.17 0.17; C -2.37 -0.12 2.34; C 2.34 -0.12 -2.37; C -2.46 2.27 -0.04; C -0.04 2.27 -2.46; C -2.39 -0.11 -2.39; C 2.36 -2.48 -0.01; C -0.01 -2.48 2.36; C 2.43 -0.18 2.43; C -2.39 -2.49 -0.02; C -0.02 -2.49 -2.39", "strain energy of the fixed cell, eV": 0.24}}}, "compared": {"Zr-rich (where C vacancies cost nothing)": {"lowest of these sites": {"r²SCAN": "C site", "PBEsol": "C site", "RPBE": "C site", "optB86b-vdW": "C site"}, "each route's highest saddle over the guest on its lowest site, or in a pair with a vacancy where that lies lower, eV": {"as an interstitial": {"r²SCAN": 6.41, "PBEsol": 6.29, "RPBE": 6.02, "optB86b-vdW": 6.51}, "by Zr vacancies": {"r²SCAN": 12.69, "PBEsol": 12.35, "RPBE": 11.24, "optB86b-vdW": 12.86}, "by C vacancies": {"r²SCAN": 3.49, "PBEsol": 3.37, "RPBE": 3.17, "optB86b-vdW": 3.48}}, "such a pair's depth under the lowest site, with its vacancy paid for and with no clusters, eV": {"on C sites": {"r²SCAN": 0.21, "PBEsol": 0.26, "RPBE": 0.23, "optB86b-vdW": 0.24}}, "lowest of these routes": {"r²SCAN": "by C vacancies", "PBEsol": "by C vacancies", "RPBE": "by C vacancies", "optB86b-vdW": "by C vacancies"}}, "C-rich": {"lowest of these sites": {"r²SCAN": "Zr site", "PBEsol": "Zr site", "RPBE": "Zr site", "optB86b-vdW": "Zr site"}, "each route's highest saddle over the guest on its lowest site, eV": {"as an interstitial": {"r²SCAN": 5.27, "PBEsol": 5.39, "RPBE": 5.1, "optB86b-vdW": 5.44}, "by Zr vacancies": {"r²SCAN": 9.27, "PBEsol": 9.52, "RPBE": 8.57, "optB86b-vdW": 9.42}, "by C vacancies": {"r²SCAN": 4.64, "PBEsol": 4.41, "RPBE": 4.0, "optB86b-vdW": 4.78}}, "lowest of these routes": {"r²SCAN": "by C vacancies", "PBEsol": "by C vacancies", "RPBE": "by C vacancies", "optB86b-vdW": "by C vacancies"}}}, "notes_on_the_results": {"doubts": ["The route by Zr vacancies has doubts, which its own record lists."]}, "run_times": ["r²SCAN relaxation of the perfect supercell, in our DFT code (128 atoms): 56 s on 16 vCPUs (AMD EPYC).", "r²SCAN single points at the full cutoff, on the fine mesh with a search for lower electronic states, and on the coarse mesh, in our DFT code, 9 runs (128 to 129 atoms): 32 to 41 s each on one H100.", "single points in PBEsol, RPBE, optB86b-vdW, in our DFT code, 4 runs (128 to 129 atoms): 10 to 35 s each on one H100.", "relaxations of a reference crystal or molecule in each functional, in our DFT code, 8 runs (1 to 8 atoms): 8 to 30 s each on 8 vCPUs (AMD EPYC, AMD EPYC 9755, Intel Xeon, Intel Xeon 6975P-C).", "a search for single sites' forms with the learned potential PET-OMat-S 1.0, which only proposes structures, 2 runs (128 atoms): 77 to 114 s each on 4 vCPUs (AMD EPYC).", "r²SCAN relaxations of one site, in our DFT code, 2 runs (128 atoms): 90 to 124 s each on 8 vCPUs (AMD EPYC 9755, Intel Xeon 6975P-C).", "a search for forms and paths with the learned potential PET-OMat-S 1.0, which only proposes structures (129 atoms): 1,424 s on 8 vCPUs (AMD EPYC).", "a stretch of the search for the lowest path, which is many r²SCAN relaxations and elastic bands, in our DFT code (129 atoms): 239 s on one H100."]}